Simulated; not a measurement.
{"formula": "Pt5GaP", "space_group": "P4/mmm", "property": "plasma frequency and Fermi velocity", "method": {"name": "r²SCAN", "program": "The DFT code and BoltzTraP2 26.3.1", "known_error": "In our tests on 28 metals, its plasma frequencies missed the measured ones by 13% in the median and were mostly too high, most of all in the magnets Fe and FeSn, at 1.7 and 2.6 times the measured."}, "notes": ["BoltzTraP2 interpolated the bands from 192 irreducible k-points. The sums over the Fermi surface are at 300 K, without spin–orbit coupling. The plasma frequency is Drude's, unscreened. All electrons are taken to have one mean free path λ, which isn't calculated. Correlations that make electrons heavier are left out."], "values": {"plasma_frequency_eV": 2.89, "rms_fermi_velocity_1e5_m_per_s": 5.92, "resistivity_times_mean_free_path_1e-16_ohm_m2": 38.4, "lowest_plasma_frequency_eV": 2.75, "highest_plasma_frequency_eV": 3.16, "resistivity_times_mean_free_path_along_best_axis_1e-16_ohm_m2": 32.1, "resistivity_times_mean_free_path_along_worst_axis_1e-16_ohm_m2": 42.6}, "structure": {"cell": {"a": 3.913, "c": 6.888}, "sites": [["Pt", "1a", 0, 0, 0], ["Pt", "4i", 0, 0.5, 0.2903], ["Ga", "1c", 0.5, 0.5, 0], ["P", "1b", 0, 0, 0.5]], "relaxed_in": "r²SCAN", "starting_structure": "a calculated one from the Materials Project"}, "ground_state": {"method": "r²SCAN", "program": "dft", "energy_above_hull_meV_per_atom": 0, "magnetic_order": "none"}, "notes_on_the_results": {"notes": ["The plasma frequency is 2.75 eV in the ab plane and 3.16 along c, with a root mean square of 2.89.", "The resistivity times λ is 42.6 × 10⁻¹⁶ Ω m² in the ab plane and 32.1 along c, with a harmonic mean of 38.4."]}, "run_times": {"this_property": ["r²SCAN single point with band energies, 2 runs (7 atoms, 392 k-points): 8 s (bands at 84 k-points) and 12 s (bands at 192 k-points) on 4 vCPUs (AMD EPYC).", "r²SCAN single point with band energies (7 atoms, 392 k-points, bands at 320 k-points): 9 s on 16 vCPUs (Intel Xeon).", "BoltzTraP2, band interpolation and Boltzmann transport, 2 runs (7 atoms, 6 bands): 5 s (84 irreducible k-points) and 5 s (192 irreducible k-points) on 4 vCPUs (AMD EPYC).", "Together these used 4.4 vCPU-minutes."]}}